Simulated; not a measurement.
{"film": "amorphous In–Ga–Zn oxide (In:Ga:Zn = 3:2:1)", "defect": "one H in an oxygen vacancy", "series": "Single H atoms in oxygen vacancies in amorphous In–Ga–Zn oxide (In:Ga:Zn = 3:2:1), from site to site", "method": "Plane-wave PAW DFT in our DFT code, at the one k-point (¼, ¼, ¼) and at the film's own fixed lattice. r²SCAN found the structures, with the middle of a smooth cutoff at 330 eV in the searches and then at 540 eV. HSE06, DD-PBE0 and HISS are single points at those structures, at 510 eV. DD-PBE0 has 1/ε∞ = 0.267 of exact exchange, by the film's calculated ε∞, and HISS is a double range-separated hybrid. An even number of electrons was relaxed without spin, and then tested for a lower magnetic state in r²SCAN, but in the hybrids only at saddles with a narrow gap. \"HSE06, relaxed\" is no single point, but has each structure converged again in HSE06. At each charge DFT relaxed starting structures about the site, and for a full shell that stayed there a learned potential proposed more. The lowest form at the site was taken, which needn't be the lowest in the cell. Where hops were searched, it then settled, step by step, into any lower minimum that it reaches with its electrons kept, either over less than 0.2 eV or, if that minimum is no hop away, by a way no higher than its lowest hop. Values are for the settled form unless they say otherwise. Only forms with the H on metal were searched, and a hydroxyl beside trapped electrons may lie lower. Further electrons count as the defect's if a metal within 4.2 Å of the H has a good share of them, so their trap may be a new bond beside it. Some starts at −1 moved metals or an O by 1 to 3 Å to make room for one, and how fast such a form arises is unknown. The learned potential followed up only the first round of those starts, and only where that gave a new or lower form. A formation energy has the Fermi level at the conduction edge, counts O from ½O₂ and H from ½H₂ at rest, and has Kumagai and Oba's correction for a charge's images. A level (q/q′) is the Fermi level at which those charges tie. Levels are counted from the same method's conduction edge in the perfect cell, with its atoms at rest, so a negative one is in the gap and a positive one in the band. That edge is at Γ, from a 2×2×2 mesh. Electrons that spread over more than a quarter of the atoms are the band's, and give no value. Atoms' shares and charges, lengths and harmonic wavenumbers are r²SCAN's. A free energy adds the ideal gas and three modes for each atom that comes or goes, and no other change in the film's vibrations or edges. To see whether the glass itself had relaxed, each full shell's form was undone, with any missing O put back in the best of up to 25 holes. A form one hop away wasn't, and may include such a gain. It's the end of one of the lowest few hops, and others may end lower. In, Ga and Zn count as bonded to O within 2.65, 2.35 and 2.5 Å, and to H within 2.45, 2.2 and 2.25. A bond to O is broken or made if it passes that by 0.15 Å on both sides. Coordinates are in Å from the O, the vacant site, the H or the middle of two H.", "film's_making": "The film is modelled by 8 cubic, periodic and stoichiometric cells of 174 atoms, with no surface and no hydrogen of their own. A learned potential cooled each from a melt, at 10 K/ps from 1,900 to 700 K, at no pressure. r²SCAN relaxed the cells to zero pressure, though a cube keeps a shear stress of about 1 GPa, and aged them: it put a vacancy (neutral, and +2) or a proton at each O, or a hydride beside each metal atom, relaxed, undid that and relaxed again, and kept any form that was over 0.04 eV lower with no O–O or metal–metal bond. A wider search can still find lower ones. A sputtered or ALD film isn't made so, and its structure may differ.", "known_errors": "At 34 sites r²SCAN's search was repeated with twice the effort and another seed. Of their 60 forms, 49 kept their energy within 0.05 eV. Seven came out lower, by up to 0.4 eV (about 30% of r²SCAN's gap), and four higher, by up to 0.75. Forms in five compositions were relaxed again in cells eight times as large, in r²SCAN at the lower cutoff and with no new search. Some bare vacancies then gave their electrons to the band, and fell by 0.4 to 1.5 eV (30% of r²SCAN's gap or more), so the small cell can hold forms that a film wouldn't. They were all three neutral ones whose filled level lay within 0.3 eV of the conduction edge, three of 13 from there to 0.7, and seven of nine at +1 within 0.6, but none of 13 deeper forms. With electrons kept at the defect, 39 levels moved by 0.05 eV (root mean square; 4% of that gap), and 81 formation energies by 0.06, but 20 others, in which more than five atoms move over 0.5 Å, by 0.18 (15%). At the same structures, 16 r²SCAN levels differed in VASP by 0.04 eV, and 40 formation energies by 0.07 (root mean squares; 3 and 5% of the gap). From each method's conduction edge, 29 levels lay on average 0.57 eV higher in r²SCAN than in the RPA with G₀W₀'s edge, and 0.40 higher in HSE06 (19 and 14% of G₀W₀'s gap). DD-PBE0's and HISS's differed from the RPA's by 2 and 5% of it (root mean squares), though their gaps are 17% wider. Those tests were made before starts that rearrange the film were added at −1. With about twice the starts, that form's energy then stayed within 0.05 eV at 11 of 16 sites, fell at two, by up to 0.7 eV (about half of r²SCAN's gap), and rose at three, by up to 0.5. In cells eight times as large, 20 forms with two electrons trapped beside one H were relaxed again too. Five of the nine whose filled level lay over r²SCAN's conduction edge or within 0.3 eV of it gave them to the band, but none of 11 deeper ones. With their electrons kept, their levels moved by 0.05 eV (root mean square; 3% of r²SCAN's gap). ", "lab_check": "We found no measured thermodynamic level or formation energy of this defect in an amorphous film, so those and their trends with composition are unchecked. In crystalline ZnO, r²SCAN makes H on an O site a shallow donor, as is observed. Five of hydrogen's harmonic wavenumbers in crystalline ZnO and In₂O₃ were 5.3% from measured ones in r²SCAN (root mean square, with the stretches' anharmonicity taken out), which just misses our bar of 5%. This defect's two were 8% low and 5% high. HSE06's gap of amorphous InGaZnO₄ is 21% under measured ones, and DD-PBE0's and HISS's are 8 to 9% over.", "cell": {"atoms": "In36 Ga24 Zn12 O102", "side_Å": 12.98, "film's_density_g/cm³": 6.15}, "site": "cell 5, site 73 (In2Ga), an O that was chosen at random, apart from its cell's others", "that_O_in_the_perfect_film": {"its_metals_(and_how_many_O_each_has)": "Ga at 1.84 Å (4 O), In at 2.08 Å (6 O), In at 2.11 Å (6 O)", "Bader_charge_e": -1.32, "electron's_potential_energy_over_the_mean_at_O_eV": 0.19, "atoms_within_3.5_Å_xyz": "O 0.00 0.00 0.00; Ga 1.03 -1.15 -1.00; In 0.24 1.59 -1.32; In -0.74 0.05 1.98; O -2.56 -0.19 0.88; O 1.93 0.16 -1.97; O 1.76 -2.27 0.22; O 1.89 2.23 -0.01; O -0.05 -1.99 -2.21; O 1.39 -0.39 2.71; O -0.60 -2.13 2.24; O -0.81 0.73 -3.02; Ga 1.24 -2.15 2.03; O -1.70 2.47 -1.35; Ga -1.52 -0.97 -2.80; O 0.10 2.18 2.56"}, "cell's_gap_eV": {"r²SCAN": 1.36, "HSE06": 2.47, "DD-PBE0": 3.33, "HISS": 3.4, "HSE06, relaxed": 2.52}, "calculated_static_permittivity_in_the_correction": 14.0, "charges": [{"charge": "+1", "starting_structures": "28", "hydrogen_is": "H on metal", "hydrogen": [{"nearest_O_Å": 2.547, "its_metals": "In at 1.87 Å (5 O), In at 1.97 Å (5 O)", "Bader_charge_e": -0.46}], "from_the_chosen_site_Å": 0.29, "film's_change": {"furthest_move": "Ga by 0.91 Å", "move_over_0.5_Å": "1 Ga and 1 O", "bonds_broken": "1 In–O", "bonds_made": "2 Ga–O"}, "atoms_within_3.5_Å_xyz": "H 0.00 0.00 0.00; In 0.30 1.18 -1.42; In -0.66 -0.12 1.85; O -2.42 -0.41 0.69; O 1.93 1.90 -0.11; O 1.48 -0.58 2.44; O 1.99 -0.05 -2.14; Ga 1.60 -1.80 -1.79; O 1.80 -2.46 -0.11; O -1.61 2.17 -1.50; O -0.51 -2.31 2.03; O 0.17 1.97 2.47; Ga 1.32 -2.33 1.73; O -0.69 0.34 -3.12; In 2.20 1.58 2.06; In -3.03 1.55 -0.21", "H's_wavenumbers_cm⁻¹": [1493, 706, 654], "formation_energy_eV": {"r²SCAN": 2.93, "HSE06": 2.94, "DD-PBE0": 3.33, "HISS": 3.62, "HSE06, relaxed": 2.9}, "of_which_the_images'_correction_in_r²SCAN_eV": 0.07, "to_add_for_a_free_energy_eV": {"for its O, against 0.2 bar of O₂": {"100 °C": -0.39}, "for its H, against 0.05 bar of H₂": {"100 °C": 0.29}, "note": "Those two gases can't be in equilibrium together. In H₂, water sets a far lower potential for O, which wasn't calculated."}}, {"charge": "0", "starting_structures": "8, of which 6 gave electrons to the conduction band", "hydrogen_is": "H on metal", "hydrogen": [{"nearest_O_Å": 2.547, "its_metals": "Ga at 1.76 Å (2 O), In at 2.00 Å (5 O), In at 2.35 Å (5 O)", "Bader_charge_e": -0.48}], "trapped_electrons": {"of_the_highest_filled_level": "Ga with 2 O has 32% (and gains 0.64 e), Zn with 4 O has 10% (and gains 0.10 e)", "closest_of_those_metals": "Ga–Zn at 2.81 Å, against 4.13 in the perfect film"}, "from_the_chosen_site_Å": 0.14, "film's_change": {"furthest_move": "Ga by 1.32 Å", "move_over_0.5_Å": "1 Ga and 1 O", "bonds_broken": "1 In–O and 3 Ga–O", "bonds_made": "1 In–O and 1 Ga–O"}, "trapped_electrons'_Kohn–Sham_level_eV": {"r²SCAN": -0.12, "HSE06": -0.69, "DD-PBE0": -1.49, "HISS": -1.34, "HSE06, relaxed": -0.7}, "formation_energy_eV": {"r²SCAN": 5.45, "HSE06": 5.4, "DD-PBE0": 5.45, "HISS": 5.82, "HSE06, relaxed": 5.39}}, {"charge": "−1", "starting_structures": "69, of which 51 gave electrons to the conduction band, 1 trapped their charge elsewhere in the film and 1 went to another place or bonding", "hydrogen_is": "H on metal", "hydrogen": [{"nearest_O_Å": 2.434, "its_metals": "In at 1.83 Å (4 O), In at 2.11 Å (4 O), In at 2.37 Å (6 O)", "Bader_charge_e": -0.48}], "trapped_electrons": {"of_the_highest_filled_level": "Ga with 3 O has 23% (and gains 0.72 e), In with 4 O has 12% (and gains 0.49 e)", "closest_of_those_metals": "Ga–In at 2.53 Å, against 2.87 in the perfect film"}, "from_the_chosen_site_Å": 1.9, "film's_change": {"furthest_move": "O by 0.62 Å", "move_over_0.5_Å": "2 O", "bonds_broken": "1 In–O and 1 Ga–O", "bonds_made": "1 In–O and 1 Ga–O"}, "atoms_within_3.5_Å_xyz": "H 0.00 0.00 0.00; In -0.02 -1.43 1.14; In 0.85 -0.03 -1.93; In -2.20 0.24 -0.83; O 1.03 0.99 1.97; O -1.77 -1.83 -0.03; O -0.94 1.08 -2.17; O -1.65 1.93 0.61; O 2.65 0.67 -0.83; O -1.28 -0.61 2.65; In 0.21 2.84 1.17; In 2.90 0.36 1.35; O 2.09 -1.82 1.73; O 1.06 3.05 -0.76; Ga -2.31 1.02 2.15", "H's_wavenumbers_cm⁻¹": [1434, 902, 709], "trapped_electrons'_Kohn–Sham_level_eV": {"r²SCAN": -0.04, "HSE06": -0.59, "DD-PBE0": -1.37, "HISS": -1.15, "HSE06, relaxed": -0.81}, "formation_energy_eV": {"r²SCAN": 5.38, "HSE06": 4.96, "DD-PBE0": 4.62, "HISS": 4.91, "HSE06, relaxed": 4.87}, "of_which_the_images'_correction_in_r²SCAN_eV": 0.09, "to_add_for_a_free_energy_eV": {"for its O, against 0.2 bar of O₂": {"100 °C": -0.39}, "for its H, against 0.05 bar of H₂": {"100 °C": 0.3}, "note": "Those two gases can't be in equilibrium together. In H₂, water sets a far lower potential for O, which wasn't calculated."}}], "level_(+1/−1)_from_the_conduction_edge_eV": {"r²SCAN": 1.22, "HSE06": 1.01, "DD-PBE0": 0.65, "HISS": 0.64, "HSE06, relaxed": 0.98}, "stable_charge_at_the_conduction_edge,_before_any_hop": {"r²SCAN": "+1", "HSE06": "+1", "DD-PBE0": "+1", "HISS": "+1", "HSE06, relaxed": "+1"}, "those_methods_agree_on_it": true, "formation_energy_of_this_site's_vacancy_with_no_H,_before_any_settling_elsewhere,_by_charge_eV": {"+2": {"r²SCAN": 2.71, "HSE06": 2.82, "DD-PBE0": 3.59, "HISS": 3.87, "HSE06, relaxed": 2.83}, "0": {"r²SCAN": 3.65, "HSE06": 3.45, "DD-PBE0": 3.51, "HISS": 3.95, "HSE06, relaxed": 3.43}}, "energy_of_filling_it_from_H₂,_for_each_H,_with_electrons_at_the_conduction_edge_eV": {"from charge 0 to +1": {"r²SCAN": -0.71, "HSE06": -0.51, "DD-PBE0": -0.18, "HISS": -0.33, "HSE06, relaxed": -0.53}, "from charge +2 to +1": {"r²SCAN": 0.22, "HSE06": 0.12, "DD-PBE0": -0.26, "HISS": -0.25, "HSE06, relaxed": 0.08}}, "repeats": [{"method": "Exact exchange with RPA correlation in our DFT code, on r²SCAN's orbitals, with a screening cutoff of 200 eV and at the same k-point and structures. The program warns of so coarse a mesh, but in one InGaZnO₄ cell a 2×2×2 one moved a level and two barriers by under 0.01 eV (about 1% of a barrier). The gap and the edge are G₀W₀'s, on r²SCAN, with a 2×2×2 mesh and a screening cutoff of 100 eV, and the images' correction is r²SCAN's.", "cell's_gap_eV": 2.88, "level_(+1/−1)_from_the_conduction_edge_eV": 0.69}], "notes": ["At charge 0, in r²SCAN, the highest filled level lies over the conduction edge or within 0.6 eV of it, so in a larger cell the band may take its electrons.", "At charge −1, in r²SCAN, the highest filled level lies over the conduction edge or within 0.3 eV of it, so in a larger cell the band may take its electrons.", "At charge −1, a start in which the vacancy or its H went to another place or bonding lay 0.5 eV lower in the search."], "note_on_the_runs": "A run of rough relaxations has up to four, with the time of all and the steps of the longest.", "run_times": ["rough r²SCAN relaxations of a search, in our DFT code, 39 runs (174 atoms): 57 to 2,983 s each on 4 vCPUs (AMD EPYC, Intel Xeon).", "relaxations with a learned potential, and not DFT, 2 runs (174 atoms): 7 to 8 s each on one shared H100.", "r²SCAN relaxation and single point, in our DFT code, 5 runs (174 atoms): 168 to 473 s each on 8 vCPUs (AMD EPYC, Intel Xeon).", "single points in HSE06, DD-PBE0, HISS, with the search for lower states, in our DFT code (174 atoms): 1,104 s on 16 vCPUs (Intel Xeon).", "HSE06 relaxation and single point, in our DFT code (174 atoms): 1,448 s on 16 vCPUs (Intel Xeon).", "r²SCAN force constants by finite differences, in our DFT code, 3 runs (174 atoms): 215 to 527 s each on 8 vCPUs (AMD EPYC, Intel Xeon).", "single points in HSE06, DD-PBE0, HISS, with the search for lower states, in our DFT code, 3 runs (174 atoms): 41 to 98 s each on one H100.", "HSE06 relaxation and single point, in our DFT code, 3 runs (174 atoms): 25 to 46 s each on one H100.", "the molecule O₂ in each method, in our DFT code (2 atoms): 291 s on 8 vCPUs (AMD EPYC).", "the molecule H₂ in each method, in our DFT code (2 atoms): 179 s on 8 vCPUs (AMD EPYC).", "single point with r²SCAN, then GW, in our DFT code (174 atoms): 46 s on one H100.", "single point with r²SCAN, then the RPA, in our DFT code, 2 runs (174 atoms): 101 to 103 s each on one H100.", "single points in r²SCAN, HSE06, DD-PBE0, HISS, with the search for lower states, in our DFT code (174 atoms): 139 s on one H100.", "single points in HSE06, with the search for lower states, in our DFT code (174 atoms): 41 s on one H100."]}